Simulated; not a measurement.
{"formula": "Rb2WBr2F4", "space_group": "I4/mmm", "property": "effective masses", "method": {"name": "r²SCAN+U+rVV10 without spin–orbit coupling or phonons, as the bare bands' conductivity masses, averaged over each edge's carriers at 300 K", "program": "The DFT code and BoltzTraP2 26.3.1"}, "notes": ["A carrier's mass is the harmonic mean over directions.", "The distance to the next band is the least at one k-point, among the states within 0.1 eV of the edge.", "Spin–orbit coupling on its heavy atoms can change the masses markedly.", "Spin–orbit coupling splits a degenerate valence top, and can make the holes' density-of-states mass lighter.", "The moments are held in their order, which a real crystal may have lost at 300 K. Another order, even of nearly the same energy, can halve or double a heavy mass.", "Values are capped at 50 mₑ. A heavier mass is only rough, and the interpolation's noise can make it far too light.", "These masses can depend strongly on the U, and with the same U two codes differed by a quarter in one of our tests. Real carriers in such a crystal may hop as small polarons, which are left out.", "The remaining notes are on the crystal's structure and ground state.", "The magnetic orders were compared without spin–orbit coupling, which is strong on W, and can change which is lowest.", "r²SCAN+U+rVV10 can choose the wrong magnetic order, or give one to a crystal that really has none."], "caution": "Some of these results are doubtful; see the notes after them.", "values": {"electron_mass_mₑ": 29, "electron_masses_by_direction_mₑ": {"in the ab plane": 20, "along c": "over 50"}, "electron_density_of_states_mass_mₑ": 13, "effective_density_of_conduction_states_at_300_K_per_cm3": 1.2e+21, "distance_to_the_next_conduction_band_of_its_spin_eV": 0.97, "hole_mass_mₑ": 11, "hole_masses_by_direction_mₑ": {"in the ab plane": 18, "along c": 6.5}, "hole_density_of_states_mass_mₑ": 13, "effective_density_of_valence_states_at_300_K_per_cm3": 1.2e+21, "distance_to_the_next_valence_band_of_its_spin_eV": 0.0}, "structure": {"cell": {"a": 6.825, "c": 8.81}, "sites": [["Rb", "4d", 0, 0.5, 0.25], ["W", "2a", 0, 0, 0], ["Br", "4e", 0, 0, 0.2927], ["F", "8h", 0.202, 0.202, 0]], "relaxed_in": "r²SCAN+U+rVV10 (U = 3 eV on W)", "starting_structure": "a calculated one from the Alexandria database"}, "ground_state": {"method": "r²SCAN+U+rVV10", "program": "dft", "energy_above_hull_meV_per_atom": 14, "magnetic_order": "antiferromagnetic"}, "notes_on_the_results": {"notes": ["Electrons: 19.5 mₑ in the ab plane and 2900 along c, with a harmonic mean of 29.1. Their density-of-states mass, with all bands and valleys, is 13.1 mₑ. At the edge's own wavevector, the next band of its spin lies 0.97 eV higher. Among the states within 0.1 eV of the edge, that vertical distance is no smaller.", "Two bands of one spin meet at the valence top, to within 5 meV.", "The magnetic cell is twice as large as the crystal's primitive cell. That folds the bands, so the next band can be the same one, brought from another wavevector.", "The remaining notes are on the crystal's structure and ground state.", "The gap in r²SCAN+U+rVV10 may be too narrow, but a U on Mo or W can also open a gap in a crystal that is really a metal."], "on_the_method": {"known_error": "We have no test on magnets or on bands as narrow as its electrons' and holes', whose masses depend strongly on the functional and the U, and whose real carriers often hop as small polarons."}}, "run_times": {"this_property": ["r²SCAN+U+rVV10 single point with band energies, 4 runs (18 atoms, 96 k-points, spin-polarised): from 18 s (bands at 85 k-points) to 94 s (bands at 320 k-points) on 16 vCPUs (Intel Xeon), summing to 2.9 min.", "BoltzTraP2, band interpolation and Boltzmann transport (18 atoms, 6 bands, 81 irreducible k-points): 2 s on 4 vCPUs (AMD EPYC).", "Together these used 46 vCPU-minutes."]}}